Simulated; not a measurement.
{"material": "amorphous SiO₂/largely crystalline HfO₂ with an oxide layer of Po, at 10.9×10¹⁴ cations/cm²", "family": "thinner and thicker dipole layers between amorphous silica and largely crystalline hafnia", "design": {"dopant": "Po", "codopant": null, "share": 50, "cations": 12}, "added_cations_1e14_per_cm2": {"Po": 10.88}, "method": "Learned potentials made this structure. NEP89 quenched the two films, and PET-MAD relaxed them, and then, with every mass set to 25 u, melted the middle of the stack at 5000 K, held it at 3200 K for 4.5 ps, cooled it to 1400 K in 9 ps and then to 100 K, and relaxed it. r²SCAN at 500 eV (PAW, Γ point, dipole correction) then relaxed it for up to 12 steps, towards 0.12 eV/Å. Atoms tagged 0 stayed where the potentials put them, and those tagged 2 moved as one body. The undoped stacks' and crystalline oxides' values were calculated beforehand in the DFT code, with the same PAW files. A threshold shift is the vacuum step of a blank, which is the same stack with a layer of HfO₂, less this stack's. The blank's layer has as many cations as this one. What HSE06 adds to the blank is taken from a blank with eight. No cell was tested for whether bonds still join the silica to the hafnia.", "check_against_measurements": "At this dose the method failed its check. With La, Al and Y, mean shifts from the blank were 0.37 V off, where predicting no shift gives 0.29, though the three came out in the measured order. From the stack with no layer, which wasn't the check's zero, they were 0.20 V off. The measured values were interpolated or scaled from other doses, and the other elements and quantities are unchecked at this one. No measured shift was compared for Po.", "limits": "There is no silicon channel, gate metal or fixed charge, and the layer was put at the interface by hand. The potentials have no explicit long-range electrostatics. PET-MAD's energies favour large dipoles more than r²SCAN's do, so it probably exaggerates differences between layers. The slab's free faces can set its gap. The melt's height is fixed by an assumed volume for each oxide, which the added thickness mostly repeats.", "note": "This is one small glass. Its step scatters from glass to glass by 0.6 to 1.2 V, depending on the layer, so only the mean of many is a prediction. A state's shares are as the DFT code divides it among the atoms, and another division would give other shares.", "zero_of_the_shifts": "The blank only adds HfO₂ to HfO₂, which should shift nothing, yet its vacuum step lies 0.41 ± 0.05 V from that of the stack with no layer, for an unknown cause. So the zero of these shifts is unsure by about that much, and those from the blank were mostly more negative than the measured ones.", "threshold_shift_of_all_cells_V": {"mean": -0.994, "standard_error": 0.062, "cells": 125, "mean_from_the_stack_with_no_layer": -0.578}, "r2SCAN": {"vacuum_step_hafnia_less_silica_eV": -0.865, "slab_gap_eV": 3.073, "highest_filled_state_shares": {"O": 0.83, "Si": 0.01, "Hf": 0.01, "Po": 0.15}, "lowest_empty_state_shares": {"O": 0.5, "Si": 0.01, "Hf": 0.02, "Po": 0.47}, "threshold_shift_V": -0.911, "largest_force_left_eV_per_angstrom": 0.21, "dopants": {"Po": {"effective_coordination_number": 4.41, "oxygen_bond_angstrom": 2.134, "share_of_its_oxygens_on_Si": 0.31, "share_of_its_oxygens_on_Hf": 0.49}}, "Si_O_Si_bridges": 41, "oxygens_on_one_Si": 14, "O_O_bonds": 0}, "structure_from_the_learned_potentials": {"cell_angstrom": [10.5, 10.5, 31.0], "elements": "O Si O Si O O O O O O Si O Si O O O O Si O Si O O O Si O O Si O O O O Si Si Si O O Si O Si O O O O O O O Si Si Si O Si O Si Si O Si O O O O Si O Si Si O O O O O O Si O O Hf O O O O O O O Hf O O Hf O O Hf Hf Hf Hf O O O O O Hf O O O O O Hf O Hf Hf Hf O Hf O Hf Hf O O O Hf O Hf Hf O O O O Hf O O O O O O Hf O O Hf O O Hf O O Hf Hf O O O O Po O O O O Po O Po O Po O O Po O O O O O O O Po O Po O O O Po O Po Po O Po Po O O", "tags": "100011000101101101011011100110011111000111001110001001111000010000000100112112122211122211122211212112212121122112112112212212222112221121122211111111111111111111111111111111111111", "positions_angstrom": [[4.96, 4.109, 18.424], [8.499, 0.38, 6.337], [6.005, 5.307, 7.929], [9.253, 5.872, 6.872], [5.093, 0.928, 12.144], [6.923, 3.691, 9.847], [2.183, 1.842, 8.118], [8.112, 10.235, 7.78], [0.698, 2.908, 6.197], [6.349, 8.864, 9.134], [9.8, 2.844, 7.044], [8.913, 5.389, 10.263], [1.018, 2.131, 9.224], [5.594, 0.103, 7.31], [6.561, 0.818, 9.833], [6.584, 9.364, 11.673], [1.512, 9.627, 7.786], [6.82, 8.221, 10.546], [10.091, 1.973, 8.381], [9.348, 6.83, 9.743], [4.277, 4.069, 9.506], [7.318, 10.379, 5.325], [9.235, 3.02, 11.005], [2.581, 3.174, 13.216], [6.037, 6.874, 11.052], [7.854, 5.862, 6.04], [1.434, 7.113, 6.023], [2.827, 5.658, 20.211], [2.757, 8.261, 9.739], [1.994, 0.681, 5.757], [9.397, 4.352, 7.41], [1.935, 7.2, 10.644], [6.292, 3.823, 17.566], [2.919, 4.198, 10.367], [9.222, 1.277, 14.691], [1.798, 8.036, 14.543], [5.011, 2.874, 6.122], [5.503, 6.865, 5.822], [4.252, 7.87, 5.83], [8.415, 7.931, 10.466], [2.075, 7.825, 12.126], [0.883, 1.154, 10.516], [9.069, 6.907, 8.135], [4.816, 9.271, 5.114], [0.373, 7.137, 10.228], [0.982, 2.926, 13.014], [6.484, 0.491, 11.444], [2.5, 8.381, 8.178], [2.096, 2.129, 6.513], [8.59, 2.023, 6.314], [3.02, 8.228, 13.441], [5.71, 4.23, 5.541], [5.738, 3.947, 8.805], [8.086, 4.156, 10.901], [7.395, 4.552, 12.302], [4.298, 0.618, 13.542], [2.646, 5.773, 10.605], [1.685, 7.072, 7.642], [0.053, 6.23, 5.904], [9.991, 10.393, 6.031], [1.025, 9.971, 6.256], [6.355, 2.987, 20.312], [6.66, 10.376, 8.492], [6.28, 5.552, 6.328], [3.852, 8.416, 7.296], [5.303, 1.534, 5.24], [3.381, 3.003, 6.088], [5.571, 2.79, 7.666], [1.128, 8.597, 5.428], [4.571, 2.667, 21.975], [5.718, 0.02, 5.687], [2.946, 6.941, 5.337], [6.383, 0.205, 20.208], [8.058, 9.394, 20.516], [6.328, 9.203, 24.066], [6.409, 2.35, 16.842], [1.033, 0.107, 21.942], [6.326, 3.957, 24.068], [0.65, 2.279, 16.514], [8.079, 3.63, 25.879], [8.078, 8.882, 25.88], [4.576, 5.071, 24.361], [8.477, 6.674, 16.774], [1.044, 7.818, 22.307], [9.78, 1.626, 21.693], [9.827, 9.205, 24.063], [1.085, 1.188, 25.826], [8.077, 10.32, 24.353], [1.011, 4.246, 20.393], [2.825, 1.681, 21.713], [8.112, 4.175, 20.376], [9.83, 1.23, 23.872], [4.579, 1.188, 25.826], [2.825, 3.958, 24.068], [10.148, 5.947, 14.665], [0.785, 7.798, 17.98], [4.579, 10.318, 24.354], [4.557, 0.124, 22.161], [1.076, 3.628, 25.886], [6.378, 5.52, 20.213], [8.058, 0.144, 22.236], [6.328, 6.481, 23.877], [2.827, 7.734, 25.458], [8.038, 5.376, 22.217], [2.827, 2.482, 25.453], [4.658, 4.151, 20.452], [9.828, 2.484, 25.454], [1.353, 4.833, 18.315], [9.589, 8.398, 17.211], [1.073, 8.882, 25.88], [1.077, 5.069, 24.361], [9.845, 6.846, 21.822], [9.466, 0.402, 20.104], [2.83, 1.235, 23.866], [2.892, 6.163, 16.538], [2.687, 6.854, 21.851], [4.573, 3.628, 25.882], [6.34, 6.716, 21.783], [2.408, 6.667, 18.43], [9.831, 3.954, 24.067], [8.07, 1.192, 25.824], [1.115, 5.304, 22.184], [1.084, 6.441, 25.83], [1.076, 10.321, 24.353], [9.927, 8.392, 20.417], [2.832, 6.484, 23.874], [2.826, 9.209, 24.071], [9.827, 6.48, 23.876], [8.079, 6.44, 25.832], [9.813, 5.559, 20.277], [6.371, 1.575, 21.747], [6.326, 1.231, 23.868], [4.579, 8.878, 25.88], [6.328, 7.732, 25.458], [7.715, 1.076, 12.32], [1.057, 2.67, 21.916], [9.828, 7.737, 25.456], [4.614, 5.382, 22.206], [2.936, 0.51, 20.063], [6.326, 2.483, 25.451], [8.079, 5.07, 24.359], [4.578, 6.438, 25.836], [2.823, 3.115, 20.146], [10.225, 10.353, 17.338], [8.123, 2.713, 21.96], [4.537, 9.411, 20.396], [3.403, 9.787, 13.367], [1.536, 3.602, 9.749], [4.331, 7.33, 13.52], [3.275, 3.505, 11.78], [9.194, 1.499, 16.819], [9.773, 9.734, 12.849], [8.173, 5.293, 15.396], [9.869, 3.031, 20.087], [0.934, 9.726, 20.014], [4.287, 7.485, 18.575], [7.711, 10.467, 16.288], [1.698, 4.663, 16.02], [5.806, 8.642, 16.642], [2.776, 4.464, 14.16], [9.461, 8.634, 15.133], [4.516, 7.917, 21.889], [2.433, 8.222, 20.178], [6.283, 4.986, 16.348], [3.383, 0.464, 16.854], [6.267, 7.259, 18.046], [8.092, 8.662, 18.481], [10.149, 1.595, 12.159], [6.354, 8.118, 20.118], [7.741, 4.058, 18.306], [5.43, 0.412, 14.724], [5.609, 0.292, 16.802], [8.039, 7.921, 21.955], [8.113, 10.122, 14.094], [10.493, 7.689, 13.601], [7.141, 6.602, 14.099], [5.709, 5.86, 12.826], [2.292, 1.857, 17.776], [3.299, 1.846, 13.805], [3.107, 3.261, 16.591]]}, "structure_after_r2SCAN": {"cell_angstrom": [10.5, 10.5, 31.0], "elements": "O Si O Si O O O O O O Si O Si O O O O Si O Si O O O Si O O Si O O O O Si Si Si O O Si O Si O O O O O O O Si Si Si O Si O Si Si O Si O O O O Si O Si Si O O O O O O Si O O Hf O O O O O O O Hf O O Hf O O Hf Hf Hf Hf O O O O O Hf O O O O O Hf O Hf Hf Hf O Hf O Hf Hf O O O Hf O Hf Hf O O O O Hf O O O O O O Hf O O Hf O O Hf O O Hf Hf O O O O Po O O O O Po O Po O Po O O Po O O O O O O O Po O Po O O O Po O Po Po O Po Po O O", "tags": "100011000101101101011011100110011111000111001110001001111000010000000100112112122211122211122211212112212121122112112112212212222112221121122211111111111111111111111111111111111111", "positions_angstrom": [[4.423, 4.527, 17.898], [8.499, 0.38, 6.337], [6.005, 5.307, 7.929], [9.253, 5.872, 6.872], [5.036, 1.097, 11.969], [6.888, 3.7, 9.878], [2.183, 1.842, 8.118], [8.112, 10.235, 7.78], [0.698, 2.908, 6.197], [6.3, 8.898, 9.159], [9.8, 2.844, 7.044], [8.738, 5.518, 10.324], [1.018, 2.174, 9.209], [5.594, 0.103, 7.31], [6.576, 0.891, 9.758], [6.557, 9.507, 11.66], [1.512, 9.627, 7.786], [6.781, 8.3, 10.591], [10.091, 1.973, 8.381], [9.281, 6.898, 9.755], [4.255, 4.117, 9.453], [7.318, 10.379, 5.325], [9.224, 3.202, 11.08], [2.526, 3.264, 13.128], [6.009, 6.99, 11.171], [7.854, 5.862, 6.04], [1.434, 7.113, 6.023], [2.214, 5.711, 19.781], [2.704, 8.294, 9.75], [1.994, 0.681, 5.757], [9.397, 4.352, 7.41], [1.878, 7.23, 10.651], [5.712, 4.095, 17.023], [2.881, 4.258, 10.276], [8.977, 1.525, 14.625], [1.74, 8.377, 14.519], [5.011, 2.874, 6.122], [5.503, 6.865, 5.822], [4.252, 7.87, 5.83], [8.386, 8.052, 10.453], [2.006, 7.811, 12.147], [0.887, 1.285, 10.554], [9.069, 6.907, 8.135], [4.816, 9.271, 5.114], [0.313, 7.153, 10.251], [0.912, 3.021, 13.067], [6.458, 0.626, 11.363], [2.5, 8.381, 8.178], [2.096, 2.129, 6.513], [8.59, 2.023, 6.314], [2.958, 8.37, 13.399], [5.71, 4.23, 5.541], [5.738, 3.947, 8.805], [7.988, 4.243, 10.966], [7.24, 4.58, 12.35], [4.238, 0.735, 13.346], [2.618, 5.821, 10.571], [1.685, 7.072, 7.642], [0.053, 6.23, 5.904], [9.991, 10.393, 6.031], [1.025, 9.971, 6.256], [5.63, 3.108, 19.778], [6.66, 10.376, 8.492], [6.28, 5.552, 6.328], [3.852, 8.416, 7.296], [5.303, 1.534, 5.24], [3.381, 3.003, 6.088], [5.571, 2.79, 7.666], [1.128, 8.597, 5.428], [3.78, 2.917, 21.429], [5.718, 0.02, 5.687], [2.946, 6.941, 5.337], [5.636, 0.388, 19.812], [7.272, 9.583, 20.217], [5.554, 9.473, 23.676], [5.834, 2.577, 16.456], [0.288, 0.407, 21.803], [5.551, 4.226, 23.677], [0.048, 2.726, 16.538], [7.304, 3.9, 25.488], [7.304, 9.151, 25.489], [3.802, 5.34, 23.971], [7.987, 7.05, 16.735], [0.24, 8.149, 21.656], [9.077, 1.838, 21.316], [9.052, 9.474, 23.672], [0.31, 1.458, 25.436], [7.302, 10.589, 23.962], [0.223, 4.455, 19.848], [2.083, 1.835, 21.343], [7.351, 4.325, 19.946], [9.056, 1.499, 23.481], [3.804, 1.458, 25.435], [2.05, 4.227, 23.678], [9.993, 6.177, 14.76], [0.255, 8.109, 17.675], [3.804, 10.588, 23.963], [3.799, 0.372, 21.773], [0.301, 3.898, 25.496], [5.649, 5.662, 19.881], [7.236, 0.388, 21.867], [5.553, 6.75, 23.486], [2.052, 8.004, 25.067], [7.321, 5.593, 21.801], [2.052, 2.751, 25.063], [3.979, 4.36, 19.905], [9.053, 2.753, 25.064], [0.619, 5.162, 17.917], [8.967, 8.832, 17.186], [0.298, 9.151, 25.49], [0.303, 5.338, 23.97], [8.994, 6.964, 21.375], [8.821, 0.46, 19.899], [2.055, 1.504, 23.475], [2.487, 6.256, 16.285], [2.047, 6.927, 21.423], [3.798, 3.898, 25.491], [5.579, 6.922, 21.425], [1.8, 6.915, 18.033], [9.056, 4.223, 23.677], [7.296, 1.461, 25.433], [0.345, 5.609, 21.702], [0.309, 6.71, 25.439], [0.301, 10.59, 23.962], [8.947, 8.345, 19.754], [2.057, 6.754, 23.483], [2.051, 9.478, 23.681], [9.052, 6.75, 23.486], [7.304, 6.71, 25.441], [9.031, 5.649, 19.848], [5.599, 1.766, 21.326], [5.551, 1.5, 23.477], [3.804, 9.148, 25.489], [5.554, 8.002, 25.068], [7.667, 1.232, 12.236], [0.38, 2.943, 21.371], [9.053, 8.006, 25.065], [3.823, 5.607, 21.783], [2.031, 0.542, 19.784], [5.551, 2.753, 25.061], [7.305, 5.34, 23.968], [3.803, 6.707, 25.445], [2.127, 3.118, 19.404], [9.921, 10.706, 17.395], [7.382, 2.918, 21.5], [3.784, 9.541, 20.003], [3.357, 9.904, 13.103], [1.498, 3.692, 9.626], [4.258, 7.468, 13.558], [3.175, 3.513, 11.669], [8.807, 1.766, 16.775], [9.744, 9.915, 12.859], [8.029, 5.557, 15.474], [9.132, 3.136, 19.57], [0.194, 9.581, 20.089], [3.666, 7.851, 18.173], [7.639, 10.477, 16.141], [1.424, 4.67, 15.738], [5.24, 8.83, 16.18], [2.756, 4.567, 14.038], [9.335, 8.863, 15.13], [3.78, 8.141, 21.569], [1.883, 8.243, 19.818], [5.886, 5.181, 15.733], [3.34, 0.522, 17.116], [5.619, 7.533, 17.654], [7.137, 9.102, 18.132], [10.102, 1.716, 12.144], [5.613, 8.264, 19.82], [7.14, 4.389, 17.824], [5.337, 0.534, 14.537], [5.364, 0.433, 16.632], [7.293, 8.14, 21.678], [8.01, 10.308, 14.018], [10.423, 7.926, 13.677], [7.223, 6.821, 13.978], [5.666, 5.988, 12.951], [1.8, 1.815, 17.667], [3.232, 1.929, 13.706], [2.658, 3.17, 16.45]]}, "run_times": ["melt and quench of 2 cells with the learned potential PET-MAD, 64 runs (180 atoms): 2,282 to 5,614 s each on 4 vCPUs (AMD EPYC, Intel Xeon).", "r²SCAN relaxation, 125 runs (180 atoms): 620 to 2,383 s each on 16 vCPUs (AMD EPYC, Intel Xeon).", "HSE06 single point, 4 runs (180 atoms): 995 to 1,113 s each on 16 vCPUs (AMD EPYC)."]}